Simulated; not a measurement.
{"formula": "Sc5NiRh4", "space_group": "P4/mmm", "property": "orbital make-up of the electronic states", "method": {"name": "r²SCAN, with Löwdin's projections of the states", "program": "our DFT code", "known_error": "In our tests on 61 crystals, our DFT code and VASP agreed within 0.05 eV on a centre and 1 point on a share nine times in ten, but another choice of orbitals often changes a share by 10 to 60% of itself, and typically moves a centre by 0.1 eV, or by 0.3 for an early metal's d and 0.7 for a metal's p."}, "notes": ["Our DFT code projects the states on free atoms' orbitals, made orthogonal by Löwdin's method, and our own script averages over energy, so counts and shares are approximate.", "A shell's centre is the mean energy of the middle 80% of its filled states, over all its element's atoms, and its marks are the means around their 10% and 90% points. Its count includes its share of the bonds, so a formally empty shell has one too.", "Energies are from the Fermi level, and states are counted down to −12 eV, or −17 for Sc 3d. A shell may have gaps between its marks, so its centre is a mean and needn't be a level. Weight in a distant band can pull a mark far out, and the centre too.", "Densities of states are of both spins, and are converged to about 5%, except beside narrow peaks and in dips. Those at the Fermi level are averaged over about 0.1 eV, so beside a steep edge they take in its tail.", "The rest of the states lies in shells that aren't named, such as most elements' outer s, or in no orbital, as between the atoms. Most metals' empty p shells aren't projected on, so their neighbours' counts and shares take in part of that weight.", "The d shell of Sc is wide enough to take in part of the neighbours' states, so its weight in the filled states and at the Fermi level can be too high."], "structure": {"cell": {"a": 3.192, "c": 16.054}, "sites": [["Sc", "1a", 0, 0, 0], ["Sc", "2g", 0, 0, 0.2018], ["Sc", "2g", 0, 0, 0.4034], ["Ni", "1d", 0.5, 0.5, 0.5], ["Rh", "2h", 0.5, 0.5, 0.101], ["Rh", "2h", 0.5, 0.5, 0.303]], "relaxed_in": "r²SCAN", "starting_structure": "a calculated one from the Open Quantum Materials Database"}, "values": {"filled_shells": {"Sc 3d": {"electrons_per_atom": 1.8, "centre_eV": -2.63, "lower_mark_eV": -4.2, "upper_mark_eV": -0.7}, "Ni 3d": {"electrons_per_atom": 8.9, "centre_eV": -2.17, "lower_mark_eV": -3.0, "upper_mark_eV": -1.4}, "Rh 4d": {"electrons_per_atom": 8.4, "centre_eV": -2.95, "lower_mark_eV": -4.1, "upper_mark_eV": -1.8}}, "states_at_the_fermi_level_per_eV_per_atom": 0.44, "mean_states_per_eV_per_atom_in_ranges_from_the_fermi_level": {"−1.5 to 0 eV": 0.42, "−0.3 to 0 eV": 0.35, "0 to 0.3 eV": 0.51, "0 to 1.5 eV": 0.8}, "shares_at_the_fermi_level_percent": {"Sc 3d": 35, "Rh 4d": 26, "Ni 3d": 14, "the rest": 25}, "states_at_the_fermi_level_per_eV_per_atom_of_its_element": {"Sc 3d": 0.31, "Ni 3d": 0.59, "Rh 4d": 0.29}}, "ground_state": {"method": "r²SCAN", "program": "our DFT code", "energy_above_hull_meV_per_atom": 7, "magnetic_order": "none"}, "notes_on_the_results": {"notes": ["Within 1.5 eV of the Fermi level the density of states, per eV and atom and averaged over about 0.1 eV, is highest (1.19) at the upper end of that range. Within 1.5 eV of the Fermi level it is lowest (0.30) at −0.50 eV."]}, "run_times": {"this_property": ["Our DFT code, r²SCAN single point with density of states (10 atoms, 363 k-points, 1,764-point k-mesh for the density of states): 20 s on 16 vCPUs (AMD EPYC)."]}}